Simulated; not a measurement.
{"formula": "SrHgGeSe4", "space_group": "Ama2", "property": "spin–orbit splittings at the band edges", "method": {"name": "r²SCAN with spin–orbit coupling", "program": "dft", "known_error": "In our tests on 11 semiconductors with no atom heavier than tellurium, r²SCAN's split-off energies were typically 5% under the measured ones (in Carrier and Wei, arXiv:cond-mat/0403409), while its gaps are usually too narrow, and its spin splittings have had only one test against measurement (Sakano et al., arXiv:1205.3005)."}, "notes": ["The bands, and so the gap, were made self-consistent with spin–orbit coupling, with no atom moved.", "Coordinates of k are in the reciprocal axes of the conventional cell.", "The remaining notes are on the crystal's structure and ground state.", "The gap in r²SCAN+rVV10 is typically 20 to 30% too narrow, by our tests."], "structure": {"cell": {"a": 10.827, "b": 10.739, "c": 6.687}, "sites": [["Sr", "4a", 0, 0, 0], ["Hg", "4b", 0.25, 0.1675, 0.4406], ["Ge", "4b", 0.25, 0.2821, 0.9834], ["Se", "4b", 0.25, 0.0896, 0.8022], ["Se", "4b", 0.25, 0.4357, 0.7379], ["Se", "8c", 0.0755, 0.2709, 0.1973]], "relaxed_in": "r²SCAN+rVV10", "starting_structure": "a measured one from the Crystallography Open Database"}, "values": {"r²SCAN_gap_without_the_coupling_eV": 1.46, "r²SCAN_gap_with_the_coupling_eV": 1.43, "valence_top_at": "zone-boundary point k = (0, 1, 0)", "conduction_bottom_at": "zone-boundary point k = (0, 1, 0)", "valence_spin_splitting_meV": 0, "valence_spin_splitting_coefficient_α_eV_Å": 0.1, "conduction_spin_splitting_meV": 3, "conduction_spin_splitting_coefficient_α_eV_Å": 0.14}, "measured": ["Measured: band gap 2.42 eV (powder).", "Measured: optical gap 2.42 eV (at an unstated temperature)."], "ground_state": {"method": "r²SCAN+rVV10", "program": "dft", "energy_above_hull_meV_per_atom": 0, "magnetic_order": "none"}, "notes_on_the_results": {"notes": ["Without the coupling, neither edge is a threefold level that lies clear of the other bands, so no split-off energy is given.", "Spins at the valence edge: the band's two branches lie within 1 meV of each other. Near the zone-boundary point k = (0, 1, 0) they part by 2αk, with a linear coefficient α of 0.10 eV Å along [0 1 0] and next to nothing across it. The spins keep mostly to one axis, along [1 0 0]. Their component along it makes up 94% of their squared length, with each direction of k weighted by its splitting squared. Rashba's pattern makes up 73% of the spins' squared length, with the same weights.", "Spins at the conduction edge: the band's two branches lie 3.4 meV apart. The edge lies 0.012 Å⁻¹ from the zone-boundary point k = (0, 1, 0), where time reversal makes them meet, and under 1 meV lower than the band there. Near that point they part by 2αk, with a linear coefficient α of 0.14 eV Å along [0 1 0] and next to nothing across it. The spins keep mostly to one axis, along [1 0 0]. Their component along it makes up 92% of their squared length, with each direction of k weighted by its splitting squared. Rashba's pattern makes up 77% of the spins' squared length, with the same weights."]}, "run_times": {"this_property": ["r²SCAN single point, 2 runs (14 atoms): 23 s (32 k-points) and 55 s (108 k-points) on 4 vCPUs (AMD EPYC).", "r²SCAN single point with band energies (14 atoms, 32 k-points, bands at 54 k-points): 24 s on 16 vCPUs (AMD EPYC).", "r²SCAN single point with band energies (14 atoms, 32 k-points, bands at 4 k-points): 24 s on 4 vCPUs (AMD EPYC).", "r²SCAN+SOC single point with band energies (14 atoms, 32 k-points, with a search for the band edges over many further k-points): 2.4 min on 16 vCPUs (AMD EPYC).", "Together these used 52 vCPU-minutes."]}}